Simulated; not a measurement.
{"formula": "ThNi2H2", "space_group": "P6/mmm", "property": "electron–phonon coupling and superconductivity", "method": {"name": "Harmonic phonons and their coupling to the electrons by linear response in r²SCAN, without spin–orbit coupling, and then the isotropic Eliashberg equations, with an assumed μ* of 0.13, the conventional value (arXiv:cond-mat/9604124), which we take at the phonons' root mean square energy", "program": "dft", "known_error": "In our tests on 39 superconductors it gave 0.3 to 5.5 times the measured transition temperature, and typically 1.3 times, on 20 its λ was typically 1.5 times the value inferred from experiment, and a few metals that hardly superconduct, or don't, got transitions of up to 12 K."}, "notes": ["The mesh of phonons stands for a supercell 13 Å wide. The electrons' smearing of 0.4 eV, with which the phonons were calculated, can hide a weak charge-density wave. For the sums over the Fermi surface, the phonons and their coupling were interpolated onto a much denser mesh.", "Spin fluctuations are left out, and if they are strong here they would lower the transition, or remove it. Spin–orbit coupling is left out, which may matter with Th.", "In our test, V and two compounds of Ni got three to five times their measured transitions, and other crystals that are rich in V, Cr or Ni may too.", "Our own script gets the gap at 0 K, which is Δ and not 2Δ, from the isotropic transition by Mitrović's fit, the coherence length from that gap, and the penetration depth from λ and the plasma energy, as means over directions for a crystal without defects."], "caution": "Some of these results are doubtful; see the notes after them.", "values": {"electron_phonon_coupling_lambda": 0.52, "lambda_by_the_element_that_moves": {"Th": 0.2, "Ni": 0.21, "H": 0.11}, "three_lowest_branches_share_of_lambda_percent": 45, "most_strongly_coupled_share_of_the_zone_that_gives_half_of_lambda_percent": 44, "superconducting_temperature_K": 1.3, "superconducting_temperature_at_other_mu_star_K": {"0.10": 2.2, "0.16": 0.76}, "superconducting_temperature_anisotropic_K": 1.6, "superconducting_temperature_by_mcmillans_formula_K": 1.8, "superconducting_temperature_by_allen_and_dynes_formula_K": 1.9, "superconducting_gap_meV": 0.2, "gap_spread_percent": 52, "london_penetration_depth_nm": 46, "coherence_length_nm": 360, "sommerfeld_coefficient_with_phonon_enhancement_mJ_per_K2_per_mol_of_formula_units": 7.9, "states_of_both_spins_at_fermi_level_per_eV_per_atom": 0.44, "plasma_energy_eV": 5.3, "root_mean_square_fermi_speed_1e6_m_per_s": 0.53, "coupling_weighted_logarithmic_mean_phonon_energy_meV": 18, "coupling_weighted_root_mean_square_phonon_energy_meV": 51, "lambda_times_mean_square_phonon_energy_meV2": 1300, "phonon_energy_below_which_half_of_lambda_lies_meV": 12, "highest_phonon_energy_meV": 130}, "structure": {"cell": {"a": 4.325, "c": 3.486}, "sites": [["Th", "1a", 0, 0, 0], ["Ni", "2d", "1/3", "2/3", 0.5], ["H", "2c", "1/3", "2/3", 0]], "relaxed_in": "r²SCAN", "starting_structure": "a calculated one from the Materials Project"}, "ground_state": {"method": "r²SCAN", "program": "dft", "energy_above_hull_meV_per_atom": 78, "magnetic_order": "none"}, "notes_on_the_results": {"notes": ["The density of states is averaged over much less than 0.1 eV, and a mean over that range differs from it.", "The anisotropic transition temperature is from equations that let the gap vary over the Fermi surface, and follow the density of states away from the Fermi level. At a quarter of that temperature, the middle 90% of the states at the Fermi level have gaps of 0.16 to 0.28 meV, a spread of 52% of their mean.", "With an eighth of the points on the mesh for the Fermi surface, λ comes out within 1%, and the transition within 0.1 K. The full mesh's density of states is within 3% of the converged one. The phonons' own mesh wasn't refined. At q = (0.5, 0, 0) and q = (0.5, 0, 0.5) in the reciprocal axes of the cell that is given, where a distortion would double the primitive cell, the phonons are merely interpolated, so an instability there could be missed.", "What hydrogen's large zero-point motion does beyond harmonic phonons is left out, which can make the transition several times too high."]}, "run_times": {"this_property": ["r²SCAN single point, 2 runs (5 atoms): 4 s (189 k-points) and 10 s (2,016 k-points) on 4 vCPUs (Intel Xeon).", "r²SCAN relaxation (5 atoms, 891 k-points, 6 steps): 10 s on 4 vCPUs (Intel Xeon).", "r²SCAN DFPT electron–phonon coupling with its ground state, Boltzmann resistivity and Eliashberg equations (5 atoms, 972 k-points, 36-point q-mesh, 18,432-point fine k- and q-mesh): 26 min on 16 vCPUs (Intel Xeon).", "Together these used 6.8 vCPU-hours."]}}